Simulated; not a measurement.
{"formula": "ScHfCu", "space_group": "C2/m", "property": "magnetic ground state among collinear orders", "method": {"name": "r²SCAN", "program": "dft", "known_error": "On metals with no moment on V to Ni or in an f shell in our tests, it told rightly whether a magnet has a net moment or is an antiferromagnet in 4 of 7, gave moments to 7 of 18 that have no magnetic order, and made weak magnets' moments several times too large. Its competing phases and elements may have used any of our builds. Put on one zero, their energies agreed within 0.13 meV per atom in nine of ten, but about one magnetic run in fifty ended in another state."}, "notes": ["The moments are spins alone, and a site's is that within a sphere whose radius is about 0.4 of its atom's shortest bond.", "The values with spin–orbit coupling rest on a further run, with no atom moved and the spins started along c. All the others leave it out."], "caution": "Some of these results are doubtful; see the notes after them.", "values": {"magnetic_order": "ferromagnetic", "kind_of_order_is_decided_in_this_method": false, "net_moment_μB_per_formula_unit": 0.72, "magnetisation_T": 0.15, "site_moments_μB": {"Sc": 0.24, "Hf": 0.12}, "spin_polarisation_at_fermi_level_percent": -1, "with_spin_orbit": {"sizes_of_spin_moments_μB": {"Sc": 0.24}, "net_spin_moment_μB_per_formula_unit": 0.71}, "without_it_on_the_same_k_points": {"sizes_of_spin_moments_μB": {"Sc": 0.24}, "net_spin_moment_μB_per_formula_unit": 0.71}, "list_of_orders": [{"order": "parallel spins", "energy_meV_per_magnetic_atom": 0}, {"order": "spins opposed in all of the Sc–Sc pairs at 4.56 Å, none at 4.62 Å and half at 5.53 Å", "energy_meV_per_magnetic_atom": 0.2}, {"order": "spins opposed in none of the Sc–Sc pairs at 4.56 Å, all at 4.62 Å and half at 5.53 Å", "energy_meV_per_magnetic_atom": 1.5}, {"order": "spins opposed in all of the Sc–Sc pairs at 4.56 Å, all at 4.62 Å and none at 5.53 Å", "energy_meV_per_magnetic_atom": 1.5}]}, "structure": {"cell": {"a": 11.64, "b": 3.177, "c": 6.397, "beta": 106.05}, "sites": [["Sc", "4i", 0.353, 0, 0.1794], ["Hf", "4i", 0.3457, 0, 0.6671], ["Cu", "2a", 0, 0, 0], ["Cu", "2c", 0, 0, 0.5]], "relaxed_in": "r²SCAN", "starting_structure": "a calculated one from the Alexandria database"}, "ground_state": {"method": "r²SCAN", "program": "dft", "energy_above_hull_meV_per_atom": 78}, "notes_on_the_results": {"notes": ["By their coarse meshes of k-points, the list's energies can be several meV off.", "The polarisation is averaged over about 0.1 eV, and is negative since it favours the minority spin.", "The magnetic order is undecided, since the lowest states are too close to rank with confidence. One of them has opposed spins and no net moment, and the values are for another. DFT often gives a metal weak moments that the real one lacks, so this one's may not be real.", "This is the lowest state found from 14 collinear starts. The list's distances and energies, per Sc or Hf atom, are from rougher runs with fewer k-points, on the structure relaxed from parallel spins. With the two compared states relaxed and with the full k-points, the best other state lies 0.1 meV per Sc or Hf atom higher. The list leaves out further states, from +3.2 up."]}}